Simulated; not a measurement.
{"formula": "C15H11Cl2N3O2S", "space_group": "P-1", "property": "band gap", "method": {"name": "HSE06, without phonons or spin–orbit coupling, but for the values that name the coupling", "program": "dft", "known_error": ""}, "notes": ["Coordinates of k are in the reciprocal axes of the conventional cell."], "values": {"band_gap_eV": 3.69, "gap_type": "indirect", "valence_top_at": "zone-boundary point k = (0.5, −0.5, 0)", "conduction_bottom_at": "zone-boundary point k = (0, 0.5, −0.5)", "least_direct_gap_eV": 3.74, "least_direct_gap_at": "zone-boundary point k = (0, 0, 0.5)", "band_gap_with_spin_orbit_eV": 3.69}, "structure": {"cell": {"a": 7.451, "b": 10.027, "c": 11.795, "alpha": 111.1, "beta": 104.8, "gamma": 95.5}, "sites": [["C", "2i", 0.0084, 0.2749, 0.3057], ["C", "2i", 0.0206, 0.829, 0.9204], ["C", "2i", 0.084, 0.6593, 0.3177], ["C", "2i", 0.0958, 0.8112, 0.8209], ["C", "2i", 0.1667, 0.2366, 0.1076], ["C", "2i", 0.1925, 0.505, 0.865], ["C", "2i", 0.1961, 0.3389, 0.3329], ["C", "2i", 0.27, 0.7518, 0.3417], ["C", "2i", 0.2787, 0.8694, 0.3053], ["C", "2i", 0.2767, 0.3193, 0.2347], ["C", "2i", 0.3822, 0.0833, 0.6233], ["C", "2i", 0.3879, 0.1968, 0.5819], ["C", "2i", 0.4388, 0.7221, 0.4022], ["C", "2i", 0.4508, 0.9525, 0.3225], ["C", "2i", 0.479, 0.3868, 0.2709], ["H", "2i", 0.0552, 0.71, 0.6187], ["H", "2i", 0.0599, 0.5814, 0.1259], ["H", "2i", 0.1067, 0.8954, 0.018], ["H", "2i", 0.214, 0.4634, 0.6865], ["H", "2i", 0.2275, 0.2188, 0.0303], ["H", "2i", 0.281, 0.4064, 0.4309], ["H", "2i", 0.2473, 0.019, 0.6104], ["H", "2i", 0.2569, 0.2205, 0.5353], ["H", "2i", 0.4325, 0.637, 0.4383], ["H", "2i", 0.4535, 0.0454, 0.2962], ["H", "2i", 0.4415, 0.4311, 0.1059], ["O", "2i", 0.0228, 0.6553, 0.4036], ["O", "2i", 0.4053, 0.5842, 0.624], ["N", "2i", 0.0102, 0.4215, 0.8103], ["N", "2i", 0.2841, 0.5083, 0.783], ["N", "2i", 0.4663, 0.5837, 0.8212], ["S", "2i", 0.2865, 0.5933, 0.0246], ["Cl", "2i", 0.0698, 0.9211, 0.2474], ["Cl", "2i", 0.3243, 0.9055, 0.8573]], "relaxed_in": "r²SCAN+rVV10", "starting_structure": "a measured one from the Crystallography Open Database"}, "ground_state": {"method": "r²SCAN+rVV10", "program": "dft", "energy_above_hull_meV_per_atom": 304, "band_gap_eV": 2.89, "magnetic_order": "none"}, "notes_on_the_results": {"notes": ["Spin–orbit coupling doesn't change the gap in r²SCAN on this structure, and so is taken not to change HSE06's.", "The remaining notes are on the crystal's structure and ground state.", "Its volume ends 5% smaller than in the measured structure from which it began. The calculation leaves out thermal and zero-point expansion."]}, "run_times": {"this_property": ["HSE06 single point with band energies (68 atoms, 12 k-points, bands at 7 k-points): 49 s on 32 vCPUs (Intel Xeon).", "r²SCAN single point, 2 runs (68 atoms): 11 s (12 k-points) and 38 s (60 k-points) on 16 vCPUs (Intel Xeon).", "r²SCAN single point with band energies, 2 runs (68 atoms, 12 k-points): 33 s (bands at 51 k-points) and 48 s (bands at 66 k-points) on 16 vCPUs (Intel Xeon).", "r²SCAN+SOC single point with band energies (68 atoms, 12 k-points, with a search for the band edges over many further k-points): 53 s on 16 vCPUs (Intel Xeon).", "Together these used 75 vCPU-minutes.", "Of these, the runs added for a study of the band edges with spin–orbit coupling (methods run: r²SCAN, r²SCAN+SOC) used 49 vCPU-minutes.", "A calculation may also rest on runs that weren't added for it."]}}